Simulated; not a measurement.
{"formula": "Ti2Pt2Ag", "space_group": "P4/mbm", "property": "relaxed structure and formation energy", "method": {"name": "r²SCAN", "program": "dft", "known_error": "On alloys and other crystals with few anions or none in our tests, it missed measured formation enthalpies by 0.05 eV per atom and volumes by 1.5% on average. Its competing phases and elements may have used any of our builds. Put on one zero, their energies agreed within 0.13 meV per atom in nine of ten, but about one magnetic run in fifty ended in another state."}, "notes": ["The values with spin–orbit coupling rest on a further run, with no atom moved and the spins started along c. All the others leave it out.", "The hull is built from a list of measured and predicted phases of these elements, in the same method. Most of those were relaxed by a learned potential and then loosely by DFT, which in a few left the potential's cell as it was.", "In our tests the cohesive energies of 22 transition metals missed by 0.4 eV per atom on average, and a compound carries its elements' errors in proportion.", "The states at the Fermi level are averaged over about 0.1 eV.", "The formation energy is relative to ω-Ti (lower in r²SCAN than its usual form), fcc Pt and fcc Ag.", "Our list of phases has no other structure of this formula, so none was compared."], "caution": "Some of these results are doubtful; see the notes after them.", "structure": {"cell": {"a": 7.597, "c": 2.854}, "sites": [["Ti", "4g", 0.1623, 0.6623, 0], ["Pt", "4h", 0.3662, 0.8662, 0.5], ["Ag", "2b", 0, 0, 0.5]], "relaxed_in": "r²SCAN", "before_relaxation": {"source": "a guess, made by putting other elements into a known structure and scaling its cell", "space_group": "P4/mbm", "cell": {"a": 7.144, "c": 3.294}, "sites": [["Ti", "4g", 0.1712, 0.6712, 0], ["Pt", "4h", 0.3753, 0.8753, 0.5], ["Ag", "2b", 0, 0, 0.5]]}}, "values": {"formation_energy_eV_per_atom": -0.741, "energy_above_hull_meV_per_atom": 63, "cohesive_energy_eV_per_atom": 5.46, "band_gap_eV": 0.0, "states_at_fermi_level_per_eV_per_atom": 0.61, "unenhanced_sommerfeld_coefficient_mJ_per_K2_per_mol_of_atoms": 1.44, "density_g_per_cm3": 11.97, "volume_Å3_per_atom": 16.47, "magnetic_order": "ferromagnetic", "kind_of_order_is_decided_in_this_method": false, "net_moment_μB_per_formula_unit": 0.4, "formation_energy_with_spin_orbit_eV_per_atom": -0.737, "band_gap_with_spin_orbit_eV": 0.0, "states_at_fermi_level_with_spin_orbit_per_eV_per_atom": 0.63, "dimensions_of_bonding": 3, "is_polar": false, "nearest_neighbours_Å": {"Ti–Pt": 2.61, "Ag–Ag": 2.85}, "neighbours": {"Ti": "6 Pt (2 at 2.61 and 4 at 2.67 Å), 2 Ti at 2.85 Å and 4 Ag at 3.18 Å", "Pt": "6 Ti (2 at 2.61 and 4 at 2.67 Å), 3 Pt (2 at 2.85 and 1 at 2.88 Å) and 2 Ag at 2.96 Å", "Ag": "2 Ag at 2.85 Å, 4 Pt at 2.96 Å and 8 Ti at 3.18 Å"}, "lowest_mixture_of_other_formulas": [{"formula": "TiPt", "space_group": "P2_1/m", "share_of_atoms": 0.8, "formation_energy_eV_per_atom": -1.005, "structure_is_by_analogy": true}, {"formula": "Ag", "share_of_atoms": 0.2}], "energy_above_that_mixture_meV_per_atom": 63}, "notes_on_the_results": {"notes": ["DFT reaches this structure both by itself and after a learned potential has taken the relaxation's first steps. No distortion of lower symmetry was looked for, except any that an order of spins or orbitals brings, so the crystal may be unstable against one.", "The crystal's relaxation moved far from the starting structure.", "The magnetic order is undecided, since the lowest states are too close to rank with confidence. DFT often gives a metal weak moments that the real one lacks, so this one's may not be real."]}, "run_times": {"relaxation_and_ground_state": ["The learned potential PET-MAD, first guess at the structure, which DFT may not use (10 atoms): 12 s on 4 vCPUs (AMD EPYC).", "r²SCAN single point, 10 runs: from 10 s (10 atoms, 192 k-points, light settings) to 58 s (20 atoms, 96 k-points, spin-polarised, light settings) on 4 vCPUs, summing to 4.2 min.", "r²SCAN single point (10 atoms, 550 k-points, spin-polarised): 15 s on 16 vCPUs (AMD EPYC).", "r²SCAN relaxation, 2 runs (10 atoms, spin-polarised): 18 s (224 k-points, 6 steps) and 22 s (550 k-points, 5 steps) on 16 vCPUs.", "r²SCAN relaxation, 3 runs (10 atoms): from 10 s (90 k-points, 2 steps) to 21 s (224 k-points, 5 steps) on 4 vCPUs, summing to 49 s.", "r²SCAN single point with band energies (10 atoms, 550 k-points, bands at 138 k-points, spin-polarised): 18 s on 16 vCPUs (AMD EPYC).", "r²SCAN single point with density of states (10 atoms, 108 k-points, 864-point k-mesh for the density of states, spin-polarised): 17 s on 16 vCPUs (AMD EPYC).", "r²SCAN+SOC single point with density of states (10 atoms, 108 k-points, 864-point k-mesh for the density of states): 36 s on 16 vCPUs (AMD EPYC).", "Together these used 55 vCPU-minutes."]}}